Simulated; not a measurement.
{"formula": "CsErCdTe3", "space_group": "Cmcm", "property": "point defect", "of": {"defect": "Fe on Er's site"}, "method": {"name": "HSE06 supercell at one k-point, with the atoms held where r²SCAN+rVV10 left them after a search in PBEsol, and corrected for its size", "program": "VASP 6.6.1, with our DFT code for the band gap and the permittivities, and pydefect 0.10.1 for the correction", "known_error": "Twelve levels of V to Ni in five semiconductors, none an oxide or halide, lay 0.2 eV too near the valence band on average and up to 0.75."}, "notes": ["Charges from +1 to −3 were calculated, in a supercell of 48 atoms whose images lie 10.7 Å apart. There, at one mean-value k-point, away from Γ, VASP relaxed 29 defect structures with PBEsol, and then, with r²SCAN+rVV10, the best at each charge that the defect held. A relaxation stops, often at its first step in the second functional, once it is predicted to gain under 4 meV more in the first or 8 meV in the second, and that gain is counted. One that runs out of steps may have up to 50 meV left. The size correction (after Kumagai and Oba) uses a static permittivity of 7.3 to 14.3 by axis.", "The remaining notes are on the crystal's structure and ground state.", "Er is calculated as trivalent, with its 4f electrons held in the core, so their moment and levels are left out. Its PAW file is pslibrary's, regenerated with an added f projector that was set by agreement with VASP.", "The gap in r²SCAN+rVV10 is typically 20 to 30% too narrow, by our tests.", "With spin–orbit coupling a gap in r²SCAN+rVV10 is usually too narrow, so it needn't be nearer the real one than the gap without.", "The ground state's values with spin–orbit coupling are our DFT code's without it, plus the changes that VASP finds in r²SCAN, since our DFT code can't add it with our PAW files that hold 4f electrons in the core."], "caution": "Some of these results are doubtful; see the notes after them.", "values": {"stable_charges": null, "transition_levels": null}, "structure": {"cell": {"a": 4.465, "b": 16.732, "c": 11.707}, "sites": [["Cs", "4c", 0, 0.2511, 0.25], ["Er", "4a", 0, 0, 0], ["Cd", "4c", 0, 0.5416, 0.25], ["Te", "4c", 0, 0.9362, 0.25], ["Te", "8f", 0, 0.3762, 0.5435]], "relaxed_in": "r²SCAN+rVV10", "starting_structure": "a measured one from the Crystallography Open Database"}, "ground_state": {"method": "r²SCAN+rVV10", "program": "our DFT code", "energy_above_hull_meV_per_atom": 0, "magnetic_order_without_4f_moments": "none"}, "notes_on_the_results": {"notes": ["VASP then ran HSE06 on five of the defect's structures and on the perfect cell, with the atoms held. Those are the states that were stable in r²SCAN or might become so, with any other spin that lay lowest in PBEsol but that neither of the two could hold, and the hybrid hasn't tested any other charge. The valence-band top is the perfect cell's highest level, moved by r²SCAN's step from its k-point to the true top, and the gap of 2.2 eV is HSE06's by our DFT code. These values leave out spin–orbit coupling, which narrows the ground state's gap by 0.26 eV. The 4f electrons of Er are held in the core, so any band edge, level or trapping that they would bring is left out.", "Its levels in HSE06 aren't settled, since not every run finished soundly.", "Counting from the valence-band top, the study from r²SCAN+rVV10's energies, in the same gap, has (0/−1) at 0.66 eV; (−1/−2) at 2.20 eV.", "These further numbers aren't settled. By HSE06's own states, at 0, −1, −2 and −3, (0/−1) lies 0.31 eV above the valence-band top.", "The remaining notes are on the crystal's structure and ground state.", "The ground state's band edges weren't searched for again with spin–orbit coupling, so its gap with that may be too wide."]}, "run_times": {"this_property": ["Our DFT code, r²SCAN single point, 2 runs (12 atoms): 7 s (24 k-points) and 13 s (120 k-points) on 4 vCPUs (AMD EPYC).", "Our DFT code, r²SCAN single point with band energies (12 atoms, 24 k-points, bands at 48 k-points): 9 s on 16 vCPUs (AMD EPYC).", "Our DFT code, r²SCAN single point with band energies, 2 runs (12 atoms): 7 s (24 k-points, bands at 8 k-points) and 11 s (81 k-points, bands at 4 k-points) on 4 vCPUs (AMD EPYC).", "Our DFT code, HSE06 single point with band energies (12 atoms, 24 k-points, bands at 1 k-point): 2.1 min on 16 vCPUs (Intel Xeon).", "Our DFT code, r²SCAN DFPT Γ-point phonons, permittivity and Born charges with their ground state (12 atoms, 48 k-points, 256-point k-mesh for the field's response in a reduced basis): 13 min on 16 vCPUs (Intel Xeon).", "pydefect, finite-size charge corrections, 32 runs: 2 to 3 s each on 4 vCPUs, summing to 75 s.", "Its runs, timed or not, include those on the perfect crystal, and the semilocal search for the defect's structures."]}}